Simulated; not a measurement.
{"title": "The residual resistivity of OsSi (CsCl type) with vacancies on sites of Os, 6.1 for each 100 of all its sites, which is 12% of its Os sites", "composition, at.%": {"Si": 53.3, "Os": 46.7}, "the perfect crystal": "OsSi (CsCl type), Pm-3m (221)", "series": ["The residual resistivity of OsSi (CsCl type) with vacancies on sites of Os", "The residual resistivity of OsSi (CsCl type) with defects, about 6 for each 100 of all the crystal's sites", "The residual resistivity of silicides with vacancies on sites of the other element, about 6 for each 100 of all the crystal's sites"], "method": "The Kubo–Greenwood formula, summed by our own script on the levels and velocities of plane-wave PAW DFT in VASP 6.6.1, in r²SCAN, PBEsol and LDA, all on structures that PBEsol relaxed at 400 eV on 2×2×2 k-points. Each method has one self-consistent run on each cell, on 8 other inequivalent k-points, at 400 eV, with a Gaussian smearing of 0.1 eV and the PBE PAW datasets Si and Os. The runs have no spin, and no moments were tried. A periodic cell conducts perfectly by itself, so each one's conductivity, as a mean over directions, was summed with an added scattering rate η of 0.1 to 0.5 eV (a Lorentzian's half width), and fitted to 1/(ρ + aη) + cη. The result is the cells' mean ρ, and the extrapolation is our own. The atoms are at rest, so it leaves out phonons, as well as grain boundaries, surfaces, spin–orbit coupling and localisation beyond the cell.", "structures found by": "Three supercells of different shapes each had 106 Si and 106 Os sites. In each, 13 random Os atoms were taken out. Each cell was shaken and relaxed on the learned potential PET-MAD, and PBEsol then relaxed its atoms and its cell. The disorder is frozen in, and wasn't annealed. We didn't calculate whether the crystal would hold so much, or would hold it in this form, so a real film may instead have other defects, clusters or a second phase.", "our tests": "We compared about 680 of our results with about 3 defects for each 100 sites, in PBEsol, with the dilute limit by another method and program, which they needn't match exactly. In hosts with ample carriers, about 530 defects with no spin gave a median of 0.99 times that limit, with four fifths between 0.78 and 1.22 times, and all between 0.3 and 2.5. Another 70 weak scatterers, whose limit is under 5 µΩ·cm, gave 0.8 to 2.3 times, and 34 that were run with spin 0.2 to 1.9. In semimetals and other hosts with few carriers, 46 gave 0.1 to 3.3 times. That leaves out the cases that we call unresolved and ten whose guests lay in another place, and no larger amount was compared. The functionals share these errors, so their spread is no bound on them.", "lab check": "This method narrowly passed its lab check on crystals. r²SCAN (or PBEsol, for three with moments) was off by a factor of 1.32 on average, where our limit for passing is 1.35, against the measured residual resistivities of 21 crystals with 2 to 26% of vacancies or solutes. It gave 0.6 to 1.3 times the measured value, but 3.5 times for one nitride whose perfect crystal is unstable. It put in the right order all ten pairs that differ only in amount, and whose measured values differ by over 20%. None had interstitials or exchanged atoms, and none was of NiAl, TiN, Ru, Mo, Rh or Ir.", "doubts": ["Spin–orbit coupling, which these values lack, raised the resistivity of a lone defect of their sort by 115% in our other runs."], "results": {"r²SCAN": {"the residual resistivity, in µΩ·cm": 42.4, "the same from each cell alone, µΩ·cm": [43.0, 45.3, 38.9], "the same from η of 0.2 to 0.6 eV, µΩ·cm": 50.1, "the same for the perfect crystal, which should give zero, µΩ·cm": 1.3, "states at the Fermi level, per eV and atom": 0.19, "the perfect crystal's states there": 0.14}, "PBEsol": {"the residual resistivity, in µΩ·cm": 35.4, "the same from each cell alone, µΩ·cm": [34.0, 30.1, 42.1], "the same from η of 0.2 to 0.6 eV, µΩ·cm": 40.6, "the same for the perfect crystal, which should give zero, µΩ·cm": 1.2, "states at the Fermi level, per eV and atom": 0.23, "the perfect crystal's states there": 0.16}, "LDA": {"the residual resistivity, in µΩ·cm": 33.5, "the same from each cell alone, µΩ·cm": [31.7, 30.4, 38.5], "the same from η of 0.2 to 0.6 eV, µΩ·cm": 38.2, "the same for the perfect crystal, which should give zero, µΩ·cm": 1.2, "states at the Fermi level, per eV and atom": 0.23, "the perfect crystal's states there": 0.16}}, "the methods' range, as % of their mean": 24, "the resistivity over the number of defects for each 100 of all the sites, µΩ·cm": {"r²SCAN": 6.9, "PBEsol": 5.8, "LDA": 5.5}, "each element's rough share of the states at the Fermi level within the atoms' spheres, in r²SCAN, %": {"Si": 19, "Os": 81}, "the relaxed cells, in PBEsol": {"density, g/cm³": 13.0, "the perfect crystal's density, g/cm³": 14.3, "swelling over the perfect crystal with as many sites, % by volume (unsure by 0.5 points or more)": -1.9, "the largest principal strain of any cell against the perfect crystal, at equal volumes, % (unsure by up to 2 points)": 0.4, "rms move of the atoms from their sites, Å": 0.09, "shortest and typical distance from an atom of the first element to the nearest of the second, Å": {"Os–Os": [2.85, 2.91], "Os–Si": [2.39, 2.48], "Si–Si": [2.53, 2.8]}}, "the first cell": {"vectors, Å": [[-0.038, -11.688, 5.847], [2.906, -5.817, -11.66], [14.616, 2.962, 2.91]], "atoms, Å": [["Si", 4.36, -10.22, -7.33], ["Si", 4.38, -15.96, -4.38], ["Si", 4.42, -13.19, -4.44], ["Si", 4.37, -13.17, -1.4], ["Si", 4.35, -10.21, -4.36], ["Si", 4.25, -10.11, -1.35], ["Si", 4.39, -10.16, 1.49], ["Si", 4.37, -10.12, 4.36], ["Si", 4.45, -7.21, -7.21], ["Si", 4.44, -7.22, -4.43], ["Si", 4.39, -7.28, -1.47], ["Si", 4.54, -7.44, 1.61], ["Si", 4.34, -7.45, 4.38], ["Si", 4.34, -4.37, -7.29], ["Si", 4.35, -4.36, -4.34], ["Si", 4.24, -4.45, -1.34], ["Si", 4.25, -4.47, 1.37], ["Si", 7.26, -10.2, -7.33], ["Si", 4.35, -13.17, 1.44], ["Si", 4.37, -1.4, -1.47], ["Si", 4.38, -1.42, 1.47], ["Si", 7.19, -15.94, -4.46], ["Si", 7.31, -13.07, -4.35], ["Si", 7.34, -13.01, -1.54], ["Si", 7.38, -10.29, -4.28], ["Si", 7.33, -10.26, -1.52], ["Si", 7.25, -10.16, 1.6], ["Si", 7.26, -10.18, 4.26], ["Si", 7.21, -7.22, -7.22], ["Si", 7.17, -7.2, -4.47], ["Si", 7.29, -7.29, -1.46], ["Si", 7.24, -7.36, 1.54], ["Si", 7.21, -7.38, 4.31], ["Si", 10.13, -13.02, -4.3], ["Si", 7.29, -4.36, -7.27], ["Si", 7.48, -4.2, -4.18], ["Si", 7.34, -4.3, -1.5], ["Si", 7.26, -4.37, 1.46], ["Si", 10.21, -10.19, -7.26], ["Si", 7.0, -13.31, 1.24], ["Si", 7.29, -1.43, -1.47], ["Si", 7.27, -1.43, 1.45], ["Si", 10.16, -7.26, -7.31], ["Si", 7.33, 1.47, 1.44], ["Si", 10.14, -13.01, -1.51], ["Si", 10.1, -10.27, -4.29], ["Si", 10.12, -10.25, -1.5], ["Si", 10.18, -10.23, 1.5], ["Si", 10.13, -10.26, 4.36], ["Si", 10.21, -7.26, -4.39], ["Si", 10.21, -7.29, -1.43], ["Si", 10.21, -7.26, 1.45], ["Si", 10.22, -7.27, 4.42], ["Si", 13.2, -13.2, -4.28], ["Si", 10.23, -4.34, -7.29], ["Si", 10.16, -4.27, -4.3], ["Si", 10.16, -4.3, -1.5], ["Si", 10.21, -4.36, 1.47], ["Si", 10.22, -4.37, 4.37], ["Si", 10.24, -1.42, -4.39], ["Si", 10.24, -1.41, -1.46], ["Si", 10.24, -1.42, 1.43], ["Si", 13.11, -7.27, -7.27], ["Si", 10.33, 1.59, 1.52], ["Si", 13.18, -13.16, -1.52], ["Si", 13.12, -10.17, -4.39], ["Si", 13.11, -10.18, -1.43], ["Si", 13.2, -10.11, 1.55], ["Si", 13.22, -10.08, 4.33], ["Si", 13.13, -7.26, -4.37], ["Si", 13.12, -7.27, -1.46], ["Si", 13.21, -7.36, 1.57], ["Si", 13.28, -7.25, 4.39], ["Si", 13.11, -7.3, 7.31], ["Si", 13.24, -4.23, -7.4], ["Si", 13.11, -4.35, -4.4], ["Si", 13.14, -4.34, -1.45], ["Si", 13.1, -4.33, 1.43], ["Si", 13.18, -4.43, 4.47], ["Si", 16.16, -10.26, -4.47], ["Si", 13.14, -1.4, -4.41], ["Si", 13.13, -1.41, -1.42], ["Si", 13.25, -1.32, 1.56], ["Si", 13.26, -1.32, 4.27], ["Si", 13.14, 1.51, 1.59], ["Si", 16.07, -4.32, -7.43], ["Si", 15.93, -13.19, -1.52], ["Si", 16.06, -10.15, -1.42], ["Si", 15.97, -10.08, 1.56], ["Si", 1.36, -13.02, 1.43], ["Si", 16.03, -7.26, -4.37], ["Si", 16.07, -7.25, -1.45], ["Si", 1.43, -10.22, -1.32], ["Si", 1.34, -10.21, 1.39], ["Si", 1.43, -10.09, 4.35], ["Si", 16.07, -4.34, -4.4], ["Si", 16.04, -4.33, -1.45], ["Si", 1.44, -7.28, -1.44], ["Si", 1.26, -7.46, 1.62], ["Si", 4.33, -13.25, -7.27], ["Si", 16.08, -1.39, -4.41], ["Si", 1.45, -4.36, -4.32], ["Si", 1.42, -4.34, -1.32], ["Si", 1.47, -4.39, 1.33], ["Si", 1.39, -1.52, -1.39], ["Si", 4.24, -7.36, -10.27], ["Os", 14.6, -2.93, 5.84], ["Os", 2.89, -17.47, -5.8], ["Os", 2.87, -14.56, -5.79], ["Os", 2.87, -14.58, -2.88], ["Os", 2.9, -11.65, -5.82], ["Os", 2.93, -11.67, -2.9], ["Os", 2.87, -11.67, 0.03], ["Os", 2.91, -11.67, 2.95], ["Os", 2.89, -8.75, -8.78], ["Os", 2.9, -8.74, -5.82], ["Os", 2.89, -8.73, -2.84], ["Os", 2.88, -8.76, 2.83], ["Os", 2.92, -5.82, -8.73], ["Os", 2.93, -5.83, -5.79], ["Os", 2.88, -5.82, -2.82], ["Os", 2.88, -5.86, 2.79], ["Os", 2.97, -2.94, -5.82], ["Os", 2.91, -2.9, -2.91], ["Os", 2.92, -2.85, 0.01], ["Os", 2.93, 0.11, 0.0], ["Os", 5.81, -14.58, -2.85], ["Os", 5.81, -11.74, -5.9], ["Os", 5.84, -11.66, -2.94], ["Os", 5.79, -11.68, -0.02], ["Os", 5.84, -11.67, 2.91], ["Os", 5.81, -8.73, -8.75], ["Os", 5.82, -8.78, -5.82], ["Os", 5.81, -8.73, -2.9], ["Os", 5.83, -8.75, 0.01], ["Os", 5.84, -8.76, 5.84], ["Os", 5.82, -5.79, -8.68], ["Os", 5.81, -5.8, -2.97], ["Os", 5.78, -5.83, -0.02], ["Os", 5.81, -5.87, 2.92], ["Os", 5.84, -2.91, -2.94], ["Os", 5.82, -2.9, -0.02], ["Os", 5.81, -2.92, 2.91], ["Os", 5.84, 0.02, -0.01], ["Os", 8.72, -14.55, -2.87], ["Os", 8.73, -11.65, -5.82], ["Os", 8.71, -11.66, 0.07], ["Os", 8.73, -8.71, -5.83], ["Os", 8.73, -8.74, -2.92], ["Os", 8.74, -8.75, 0.02], ["Os", 8.77, -8.73, 2.93], ["Os", 8.74, -8.74, 5.86], ["Os", 8.73, -5.77, -8.75], ["Os", 8.66, -5.78, -5.82], ["Os", 8.75, -5.81, -2.91], ["Os", 8.71, -5.82, 0.02], ["Os", 8.74, -5.81, 2.93], ["Os", 8.72, -2.88, -5.78], ["Os", 8.75, -2.89, -0.05], ["Os", 8.74, -2.9, 2.89], ["Os", 8.75, 0.02, -0.09], ["Os", 11.66, -14.56, -2.9], ["Os", 11.68, -11.65, -5.81], ["Os", 11.61, -11.63, -2.9], ["Os", 11.67, -11.64, 0.02], ["Os", 11.62, -11.66, 2.93], ["Os", 11.65, -8.72, -5.84], ["Os", 11.66, -8.72, -2.92], ["Os", 11.65, -8.74, 0.01], ["Os", 11.71, -8.73, 2.95], ["Os", 11.69, -8.76, 5.89], ["Os", 11.66, -5.8, -8.78], ["Os", 11.62, -5.79, -5.84], ["Os", 11.68, -5.79, -2.92], ["Os", 11.65, -5.81, -0.01], ["Os", 11.66, -5.82, 2.91], ["Os", 11.73, -5.84, 5.83], ["Os", 11.66, -2.87, -5.84], ["Os", 11.63, -2.87, -2.91], ["Os", 11.67, -2.89, 0.0], ["Os", 11.68, -2.9, 2.93], ["Os", 11.69, 0.04, -0.01], ["Os", 11.67, 0.02, 2.92], ["Os", 14.55, -11.64, -2.91], ["Os", 14.58, -11.63, 0.02], ["Os", 14.59, -11.62, 2.96], ["Os", 14.59, -8.72, -5.82], ["Os", 14.6, -8.73, -2.89], ["Os", 14.6, -8.7, 0.06], ["Os", 14.62, -8.69, 5.86], ["Os", 14.57, -5.79, -5.84], ["Os", 14.6, -5.78, -2.93], ["Os", 14.58, -5.79, -0.02], ["Os", 14.57, -5.75, 2.87], ["Os", 14.61, -2.88, -5.88], ["Os", 14.59, -2.86, -2.94], ["Os", 14.59, -2.87, -0.01], ["Os", 14.61, -2.88, 2.91], ["Os", 14.6, 0.06, 0.07]]}, "run_times": ["relaxations with the learned potential PET-MAD, and not DFT, 4 runs (199 to 212 atoms): 20 to 64 s each on 4 vCPUs (AMD EPYC, Intel Xeon).", "PBEsol relaxation, in VASP, 5 runs (199 to 212 atoms): 717 to 2,286 s each on 32 vCPUs (AMD EPYC).", "r²SCAN single point with optical matrix elements, in VASP, 6 runs (199 to 212 atoms): 1,079 to 2,502 s each on 32 vCPUs (AMD EPYC, Intel Xeon).", "PBEsol single point with optical matrix elements, in VASP, 6 runs (199 to 212 atoms): 813 to 2,122 s each on 32 vCPUs (AMD EPYC).", "LDA single point with optical matrix elements, in VASP, 6 runs (199 to 212 atoms): 1,063 to 1,438 s each on 32 vCPUs (AMD EPYC, Intel Xeon)."]}